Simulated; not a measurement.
{"film": "amorphous In–Ga oxide (In:Ga = 1:1)", "defect": "one H in an oxygen vacancy", "method": "Plane-wave PAW DFT in VASP 6.6.1, with the potentials In_d, Ga_d_GW, Zn, O and H, at 450 eV, in a periodic amorphous cell of about 72 metal atoms, made self-consistent at the one k-point (¼, ¼, ¼). Each run begins with a rough one in PBEsol, which in a charged cell gives a BRMIX warning, as it starts from neutral atoms. Every run is a single point at a structure that r²SCAN relaxed in our DFT code, in a cell that a learned potential had quenched. A defect's structure is a minimum from a search about one site. It needn't be the lowest there, nor its charge the stable one. The cell has one defect for about 100 O, and a uniform background cancels any charge. Its O are matched to the perfect film's by the least movement, which also names any vacant site, and a distance from the defect is from the nearest of that site and its H. r²SCAN and LAK are meta-GGAs, and HSE06 is a screened hybrid. A quadrupole coupling, as NMR sees it, is C_Q = eQV_zz/h, where V_zz is the largest principal value in size of the electric field gradient at the nucleus, with the atoms at rest and no spin. η is that tensor's asymmetry, from 0 to 1, and near 1 the sign of C_Q means little. Q is 2.85783 for ²H, −25.58 for ¹⁷O, 772 for ¹¹⁵In, 107 for ⁷¹Ga and 122 for ⁶⁷Zn, in mb (Pyykkö, Mol. Phys. 116, 1328, 2018), the last good to 8%. The cores are frozen, so their polarisation is left out. The atoms described are any H, any hydroxyl's O, the nearest metal to any H on metal and, where electrons are trapped, the nearby metal or pair of metals whose spheres gain most s electrons in r²SCAN. Beside an H, those must also match the metals that hold the electrons in our DFT code. If that leaves no O or no metal, the most changed one is added, which is that within 4 Å whose 1s level the defect moves most, up or down. In, Ga and Zn count as bonded to O within 2.65, 2.35 and 2.5 Å, and to H within 2.45, 2.2 and 2.25, and H to O within 1.3.", "film's_making": "The film is modelled by 8 cubic, periodic and stoichiometric cells of 180 atoms, with no surface and no hydrogen of their own. A learned potential cooled each from a melt, at 10 K/ps from 1,900 to 700 K, at no pressure. r²SCAN relaxed the cells to zero pressure, though a cube keeps a shear stress of about 1 GPa, and aged them: it put a vacancy (neutral, and +2) or a proton at each O, or a hydride beside each metal atom, relaxed, undid that and relaxed again, and kept any form that was over 0.04 eV lower with no O–O or metal–metal bond. A wider search can still find lower ones. A sputtered or ALD film isn't made so, and its structure may differ.", "known_errors": "Against PySCF's r²SCAN with all electrons in 11 small molecules, the gradients at In, Ga and Zn were on average 10 to 12% too small with the usual potentials, and 2 to 4% with semicore ones, which free the next s and p shells. With either they were about 4% too small at O, and 3% too large at H. In four cells of amorphous InGaZnO₄, semicore potentials raised In's by 10%, Ga's by 9% and Zn's by 4%. No value here is corrected for that. In five defects' cells with the usual potentials, a cutoff of 600 eV or four k-points moved an element's in r²SCAN by under 1% on average. No larger cell was tried, and no second code has repeated a film.", "lab_check": "Against seven measured couplings of Zn, Ga and O in crystalline oxides and hydroxides, r²SCAN's median miss was 20%, which misses our bar of 15%, LAK's 20% and HSE06's 18%. r²SCAN's were 20 to 26% too small at three Ga, 43% at the one Zn, and up to 17% too large at three O. With semicore potentials, which we tried afterwards, its median miss was 18%. We found none at In or H, or in a film.", "series": "Quadrupole couplings: single H atoms in oxygen vacancies in amorphous In–Ga oxide (In:Ga = 1:1)", "cell": {"name": "cell 4, site 91", "atoms_with_no_defect": "In36 Ga36 O108", "side_Å": 13.31, "film's_density_g/cm³": 6.02}, "charge": "+1", "hydrogen_is": "H on metal", "metals_about_the_vacant_site_in_the_perfect_film": "In3Ga", "atoms_within_4_Å_of_the_defect_or_described_below,_by_their_numbers_in_this_cell,_xyz_in_Å": "the vacant site: 0.36 -0.26 0.29; H 179: 0.00 0.00 0.00; Ga 52: 1.12 0.82 -0.96; In 21: -1.56 0.71 1.12; O 128: 2.00 1.10 1.16; In 17: 1.26 -0.47 2.50; O 168: 0.42 0.59 -2.66; O 96: -1.91 1.78 -0.94; O 115: 1.02 -2.58 1.87; O 164: 2.82 0.18 -1.16; O 118: -0.57 2.61 1.32; O 165: -0.70 0.15 3.06; Ga 69: -1.40 0.87 -2.50; O 102: -2.04 -0.82 -2.08; O 169: 0.99 2.72 -1.02; O 80: -2.87 -0.90 0.86; Ga 60: 3.57 0.03 0.52; O 104: 0.46 -2.62 -1.95; In 15: 0.59 -3.58 -0.02; O 157: 3.29 -1.12 1.98; O 136: -1.49 -3.23 -0.03; Ga 48: -0.99 -2.09 -2.91; Ga 42: -1.07 3.57 -0.38; Ga 54: -2.43 -2.57 1.43; In 12: 1.67 3.27 0.97", "nuclei": [{"nucleus": "²H of atom 179", "is": "an H on metal", "neighbours_(and_how_many_O_each_metal_has)": "Ga at 1.69 Å (4 O), In at 2.05 Å (5 O); nearest O at 2.56 and 2.75 Å", "C_Q_MHz": {"r²SCAN": 0.057, "LAK": 0.059, "HSE06": 0.06}, "η": {"r²SCAN": 0.23, "LAK": 0.22, "HSE06": 0.23}}, {"nucleus": "¹⁷O of atom 128", "is": "the most changed O within 4 Å", "neighbours_(and_how_many_O_each_metal_has)": "Ga at 2.01 Å (5 O), In at 2.19 Å (5 O), In at 2.21 Å (6 O), Ga at 2.31 Å (4 O)", "from_the_defect_Å": 2.3, "in_the_perfect_film": "Ga at 1.95 Å (5 O), In at 2.11 Å (6 O), In at 2.16 Å (6 O)", "moved_from_there_Å": 0.52, "in_the_perfect_film_in_r²SCAN": {"C_Q_MHz": 4.79, "η": 0.3}, "C_Q_MHz": {"r²SCAN": 3.32, "LAK": 3.11, "HSE06": 3.51}, "η": {"r²SCAN": 0.8, "LAK": 0.78, "HSE06": 0.83}}, {"nucleus": "⁷¹Ga of atom 52", "is": "the nearest metal to an H on metal", "neighbours": "O at 1.82, 1.85, 1.90 and 2.31 Å; H at 1.69 Å; nearest metal Ga at 2.95 Å", "from_the_defect_Å": 1.69, "in_the_perfect_film": "O at 1.81, 1.81, 1.88 and 1.90 Å; nearest metal Ga at 2.94 Å", "moved_from_there_Å": 0.1, "in_the_perfect_film_in_r²SCAN": {"C_Q_MHz": -11.4, "η": 0.66}, "C_Q_MHz": {"r²SCAN": -8.7, "LAK": -8.7, "HSE06": -9.2}, "η": {"r²SCAN": 0.35, "LAK": 0.38, "HSE06": 0.4}}], "other_atoms_within_4_Å": {"columns": "the atom (and its neighbours), its distance from the defect in Å, C_Q in MHz in the perfect film in r²SCAN, the same here in r²SCAN, LAK and HSE06, and η here in r²SCAN", "rows": ["In 21 (5 O and 1 H, was 6 O) 2.05 -166 -167 -168 -178 0.42", "In 17 (5 O, was 6 O) 2.40 56 -133 -131 -141 0.73", "O 168 (InGa2) 2.75 5.70 5.49 5.19 5.68 0.28", "O 96 (In2Ga2) 2.78 -2.34 2.40 2.31 -2.43 0.96", "O 115 (In4) 2.88 -2.20 2.85 2.74 2.97 0.77", "O 164 (InGa2) 2.89 3.93 3.67 3.32 3.94 0.56", "O 118 (In2Ga2) 2.98 -2.09 -1.80 -1.77 -1.82 0.24", "O 165 (In4) 2.99 4.45 4.37 4.11 4.58 0.44", "Ga 69 (4 O) 2.99 9.0 9.9 9.9 10.4 0.69", "O 102 (InGa2) 3.03 5.71 5.83 5.46 6.04 0.19", "O 169 (InGa3) 3.07 -3.20 -2.96 -2.89 -3.03 0.92", "O 80 (In2Ga) 3.13 5.54 5.65 5.28 5.88 0.50", "Ga 60 (5 O) 3.24 -12.9 -14.5 -14.5 -15.0 0.35", "O 104 (InGa2) 3.26 5.29 4.65 4.34 4.85 0.67", "In 15 (6 O, was 5 O) 3.34 -178 283 278 299 0.48", "O 157 (In2Ga2) 3.50 3.99 3.97 3.80 4.09 0.22", "O 136 (InGa2, was In2Ga2) 3.51 2.62 2.89 2.70 2.97 0.36", "Ga 48 (4 O) 3.72 5.3 9.5 9.3 9.7 0.63", "Ga 42 (6 O) 3.75 15.3 -15.3 -15.5 -15.8 0.86", "Ga 54 (4 O) 3.79 22.6 29.5 29.7 30.5 0.26", "In 12 (6 O) 3.80 161 -198 -196 -207 0.22"]}, "run_times": ["r²SCAN ground state, with core levels and field gradients, in VASP, 2 runs (180 atoms): 800 to 946 s each on 16 vCPUs (AMD EPYC, Intel Xeon).", "LAK ground state, with core levels and field gradients, in VASP (180 atoms): 1,053 s on 16 vCPUs (Intel Xeon).", "HSE06 ground state, with core levels and field gradients, in VASP (180 atoms): 2,857 s on 16 vCPUs (AMD EPYC)."]}